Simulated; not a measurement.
{"formula": "CeAgPa2O8", "space_group": "F222", "property": "Bader charges", "method": {"name": "r²SCAN, with Bader's analysis of the density", "program": "our DFT code", "known_error": "In our tests on over 100 crystals, our DFT code's and VASP's mean charges of an element differed by 0.01 e in the median, and by about 0.3 e at most, in perchlorates, where our DFT code's match a calculation with all the electrons."}, "notes": ["A Bader charge is not an oxidation state: in a salt it's usually smaller, and in an alloy it also counts how the atoms share the space.", "Our own script averages the atoms' charges, and gives any maximum of the density on a bond between two like atoms of a non-metal or metalloid to those atoms.", "The values leave out spin–orbit coupling.", "The remaining notes are on the crystal's structure and ground state.", "Few compounds of Pa have been made, so a missing competing phase is likelier than usual.", "r²SCAN can choose the wrong magnetic order, or give one to a crystal that really has none."], "caution": "The crystal's structure or ground state is in some doubt; see the notes after the results.", "structure": {"cell": {"a": 7.486, "b": 7.852, "c": 10.748}, "sites": [["Ag", "4a", 0, 0, 0], ["Ce", "4c", 0.25, 0.25, 0.25], ["Pa", "4b", 0, 0, 0.5], ["Pa", "4d", 0.25, 0.25, 0.75], ["O", "16k", 0.0029, 0.2129, 0.6321], ["O", "16k", 0.2328, 0.0065, 0.8737]], "relaxed_in": "r²SCAN", "starting_structure": "a calculated one from the Alexandria database"}, "values": {"mean_charges_e": {"Ag": 1.06, "Ce": 2.42, "Pa": 2.99, "O": -1.18}, "mean_basin_volumes_Å3": {"Ag": 14.7, "Ce": 15.0, "Pa": 15.1, "O": 12.3}}, "ground_state": {"method": "r²SCAN", "program": "our DFT code", "energy_above_hull_meV_per_atom": 19, "magnetic_order": "antiferromagnetic"}, "notes_on_the_results": {"notes": ["The remaining notes are on the crystal's structure and ground state.", "The crystal's relaxation began in space group I-4m2 with 12 atoms in the primitive cell, and didn't keep that symmetry.", "Without a U, the gap in r²SCAN of a compound with moments on an open d shell can be several times too narrow."]}, "run_times": {"this_property": ["Our DFT code, r²SCAN single point with Bader charges (24 atoms, 126 k-points, spin-polarised): 76 s on 16 vCPUs (AMD EPYC)."]}}